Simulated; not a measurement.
{"formula": "Sc3GaCN", "space_group": "P-3m1", "property": "orbital make-up of the electronic states", "method": {"name": "r²SCAN, with Löwdin's projections of the states", "program": "our DFT code", "known_error": "In our tests on 61 crystals, our DFT code and VASP agreed within 0.05 eV on a centre and 1 point on a share nine times in ten, but another choice of orbitals often changes a share by 10 to 60% of itself, and typically moves a centre by 0.1 eV, or by 0.3 for an early metal's d and 0.7 for a metal's p."}, "notes": ["Our DFT code projects the states on free atoms' orbitals, made orthogonal by Löwdin's method, and our own script averages over energy, so counts and shares are approximate.", "A shell's centre is the mean energy of the middle 80% of its filled states, over all its element's atoms, and its marks are the means around their 10% and 90% points. Its count includes its share of the bonds, so a formally empty shell has one too.", "What a shell has below the lowest energy that is counted, as in the 2s bands of N, O and F, is left out, so its count can be short.", "Energies are from the Fermi level, and states are counted down to −12 eV, or −17 for Ga 4s. A shell may have gaps between its marks, so its centre is a mean and needn't be a level. Weight in a distant band can pull a mark far out, and the centre too.", "Densities of states are of both spins, and are converged to about 5%, except beside narrow peaks and in dips. Those at the Fermi level are averaged over about 0.1 eV, so beside a steep edge they take in its tail.", "The rest of the states lies in shells that aren't named, such as most elements' outer s, or in no orbital, as between the atoms. Most metals' empty p shells aren't projected on, so their neighbours' counts and shares take in part of that weight.", "The d shell of Sc is wide enough to take in part of the neighbours' states, so its weight in the filled states and at the Fermi level can be too high."], "caution": "The crystal's structure or ground state is in some doubt; see the notes after the results.", "structure": {"cell": {"a": 3.244, "c": 19.821}, "sites": [["Sc", "1a", 0, 0, 0], ["Sc", "1b", 0, 0, 0.5], ["Sc", "2d", "1/3", "2/3", 0.1265], ["Sc", "2d", "1/3", "2/3", 0.3684], ["Ga", "2c", 0, 0, 0.2434], ["C", "2d", "1/3", "2/3", 0.5727], ["N", "2d", "1/3", "2/3", 0.9334]], "relaxed_in": "r²SCAN", "starting_structure": "a calculated one from the Open Quantum Materials Database"}, "values": {"filled_shells": {"Sc 3d": {"electrons_per_atom": 1.6, "centre_eV": -2.17, "lower_mark_eV": -6.1, "upper_mark_eV": -0.3}, "Ga 4s": {"electrons_per_atom": 1.3, "centre_eV": -5.39, "lower_mark_eV": -7.7, "upper_mark_eV": -2.5}, "Ga 4p": {"electrons_per_atom": 2.2, "centre_eV": -1.67, "lower_mark_eV": -5.9, "upper_mark_eV": -0.2}, "C 2p": {"electrons_per_atom": 3.4, "centre_eV": -1.36, "lower_mark_eV": -2.8, "upper_mark_eV": -0.4}, "N 2p": {"electrons_per_atom": 4.2, "centre_eV": -3.82, "lower_mark_eV": -5.0, "upper_mark_eV": -3.0}}, "states_at_the_fermi_level_per_eV_per_atom": 0.44, "mean_states_per_eV_per_atom_in_ranges_from_the_fermi_level": {"−1.5 to 0 eV": 0.67, "−0.3 to 0 eV": 0.73, "0 to 0.3 eV": 0.38, "0 to 1.5 eV": 0.27}, "shares_at_the_fermi_level_percent": {"Sc 3d": 47, "C 2p": 24, "Ga 4p": 21, "Ga 4s": 3, "N 2p": 1, "the rest": 3}, "states_at_the_fermi_level_per_eV_per_atom_of_its_element": {"Sc 3d": 0.41, "Ga 4s": 0.078, "Ga 4p": 0.56, "C 2p": 0.64, "N 2p": 0.028}}, "ground_state": {"method": "r²SCAN", "program": "our DFT code", "energy_above_hull_meV_per_atom": 115, "magnetic_order": "ferromagnetic", "kind_of_order_is_decided_in_this_method": false}, "notes_on_the_results": {"notes": ["Within 1.5 eV of the Fermi level the density of states, per eV and atom and averaged over about 0.1 eV, is highest (0.84) at −0.20 eV. It stays above half of that from −1.43 to +0.03 eV. Within 1.5 eV of the Fermi level it is lowest (0.19) at +0.75 eV.", "The remaining notes are on the crystal's structure and ground state.", "The magnetic order is undecided, since the lowest states are too close to rank with confidence. DFT often gives a metal weak moments that the real one lacks, so this one's may not be real."]}, "run_times": {"this_property": ["Our DFT code, r²SCAN single point with density of states (12 atoms, 507 k-points, 2,116-point k-mesh for the density of states, spin-polarised): 48 s on 16 vCPUs (Intel Xeon)."]}}